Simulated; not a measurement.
{"formula": "NaGe2VO6", "space_group": "C2/c", "property": "relaxed structure and formation energy", "method": {"name": "r²SCAN+U (U = 1 eV on V)", "program": "dft", "known_error": "On oxides and halides with a U in our tests, it missed measured formation enthalpies by 0.03 eV per atom and volumes by 1% on average. Its competing phases and elements may have used any of our builds. Put on one zero, their energies agreed within 0.13 meV per atom in nine of ten, but about one magnetic run in fifty ended in another state."}, "notes": ["A learned potential took the relaxation's first steps, and DFT finished it. No distortion of lower symmetry was looked for, except any that an order of spins or orbitals brings, so the crystal may be unstable against one.", "The hull is built from a list of measured and predicted phases of these elements, in the same method. Most of those were relaxed by a learned potential and then loosely by DFT, which in a few left the potential's cell as it was.", "The energies of the metals with a U, and of O₂, F₂ and Cl₂, each have a shift that is fitted to measured formation enthalpies.", "A label such as O1 counts that element's sites, in the structure's order.", "Our list of phases has no other structure of this formula, so none was compared.", "In our tests on oxides, the gap in r²SCAN with a U missed measured ones by 0.5 eV on average, and was about as often too wide as too narrow.", "r²SCAN+U can choose the wrong magnetic order, or give one to a crystal that really has none."], "caution": "Some of these results are doubtful; see the notes after them.", "values": {"formation_energy_eV_per_atom": -2.139, "energy_above_hull_meV_per_atom": 0, "band_gap_eV": 1.75, "gap_is_direct": true, "least_direct_gap_eV": 1.75, "density_g_per_cm3": 4.52, "volume_Å3_per_atom": 11.58, "magnetic_order": "antiferromagnetic", "kind_of_order_is_decided_in_this_method": true, "net_moment_μB_per_formula_unit": 0.0, "dimensions_of_bonding": 3, "is_polar": false, "nearest_neighbours_Å": {"Ge–O": 1.73, "V–O": 1.94, "Na–O": 2.4}, "neighbours": {"Na": "8 O at 2.40 to 2.64 Å", "Ge": "4 O at 1.73 to 1.77 Å [GeO₄ tetrahedron, angles 103 to 119°]", "V": "6 O (2 at 1.94, 2 at 2.07 and 2 at 2.10 Å) [VO₆ octahedron, angles 81 to 103°]", "O1": "1 Ge at 1.75 Å, 2 V at 2.07 and 2.10 Å and 1 Na at 2.40 Å", "O2": "1 Ge at 1.73 Å, 1 V at 1.94 Å (Ge–O–V 140°) and 1 Na at 2.45 Å", "O3": "2 Ge at 1.76 and 1.77 Å (131° apart) and 2 Na at 2.53 and 2.64 Å"}, "shortest_distances_of_other_pairs_Å": {"Na–Ge": 3.16, "V–V": 3.18, "Ge–Ge": 3.22, "Ge–V": 3.34, "Na–V": 3.34}, "lowest_mixture_of_other_formulas": [{"formula": "Na4Ge9O20", "space_group": "I4_1/a", "share_of_atoms": 0.707, "formation_energy_eV_per_atom": -1.984, "structure_is_from": "the Materials Project"}, {"formula": "V2O3", "space_group": "C2/c", "share_of_atoms": 0.25, "formation_energy_eV_per_atom": -2.517, "structure_is_from": "the Materials Project"}, {"formula": "Na2GeO3", "space_group": "Cmc2_1", "share_of_atoms": 0.043, "formation_energy_eV_per_atom": -2.022, "structure_is_from": "the Materials Project"}], "energy_above_that_mixture_meV_per_atom": -21}, "measured": ["Measured at an unlisted temperature: a = 9.960 Å, b = 8.853 Å, c = 5.486 Å and β = 106.40° (Emirdag-Eanes and Kolis, Materials Research Bulletin 39, 1557, 2004; COD 1533144). The relaxed volume is 0.2% smaller. In the measured cell, the relaxed fractional coordinates put every atom within 0.09 Å of its measured place.", "The measured magnetic order is antiferromagnetic, down to 2.5 K, by magnetic susceptibility and NMR, on a powder (Pedrini et al., arXiv:cond-mat/0402482, 2004).", "The measured Néel temperature is 18 K, from the magnetic susceptibility, on a powder (Pedrini et al., arXiv:cond-mat/0402482, 2004).", "The measured Weiss temperature is −39 ± 5 K, from the magnetic susceptibility, on a powder (Pedrini et al., arXiv:cond-mat/0402482, 2004).", "A real order can be non-collinear, or repeat over a longer distance than any of the few arrangements that are calculated.", "Measured: volume 11.60 Å³/atom (diffraction)."], "structure": {"cell": {"a": 9.982, "b": 8.795, "c": 5.477, "beta": 105.53}, "sites": [["Na", "4e", 0, 0.1911, 0.25], ["Ge", "8f", 0.2119, 0.0965, 0.7672], ["V", "4e", 0, 0.5914, 0.25], ["O", "8f", 0.1069, 0.4147, 0.1357], ["O", "8f", 0.1352, 0.2704, 0.6731], ["O", "8f", 0.1403, 0.0231, 1.004]], "relaxed_in": "r²SCAN+U (U = 1 eV on V)", "before_relaxation": {"source": "a measured one from the Crystallography Open Database", "space_group": "C2/c", "cell": {"a": 9.96, "b": 8.853, "c": 5.486, "beta": 106.4}, "sites": [["Na", "4e", 0, 0.1945, 0.25], ["Ge", "8f", 0.2113, 0.0955, 0.7673], ["V", "4e", 0, 0.5918, 0.25], ["O", "8f", 0.1068, 0.4171, 0.1345], ["O", "8f", 0.1385, 0.2711, 0.6851], ["O", "8f", 0.1393, 0.0154, 0.9938]]}}, "notes_on_the_results": {"notes": ["Through its 8 O, Na shares edges with 2 Na, 4 Ge and 3 V, and corners with 4 Ge. Through its 4 O, Ge shares edges with 2 Na, and corners with 2 Na, 2 Ge (Ge–O–Ge 131°) and 3 V. Through its 6 O, V shares edges with 3 Na and 2 V, and corners with 6 Ge.", "The formation energy is relative to bcc Na, diamond Ge, V's fitted energy and O₂'s fitted energy.", "The relaxed crystal is itself among the listed phases, and the Materials Project or the COD lists a sample in its space group.", "Occupations of the d shells' natural orbitals, out of 1 for each spin, with U = 1 eV on V: V, majority 0.99 × 2, 0.26, 0.20, 0.13 and minority 0.21, 0.18, 0.10, 0.07 × 2.", "The electrons with a U may settle in several states, and this is the lowest that a search found in this cell.", "The band gap is direct, at the zone-boundary point k = (1, 0, 0). Here k is in the reciprocal axes of the conventional cell."]}, "run_times": {"relaxation_and_ground_state": ["r²SCAN+U single point, 10 runs (20 atoms): from 9 s (30 k-points, light settings) to 46 s (30 k-points, spin-polarised, light settings) on 4 vCPUs (AMD EPYC), summing to 4.2 min.", "r²SCAN+U single point, 10 runs (spin-polarised): from 8 s (40 atoms, 16 k-points, light settings) to 42 s (20 atoms, 180 k-points) on 16 vCPUs (AMD EPYC), summing to 2.6 min.", "r²SCAN+U search for the lowest filling of the orbitals, 2 runs (20 atoms, 12 k-points, spin-polarised, light settings): 13 to 97 s each on 4 vCPUs (AMD EPYC).", "r²SCAN+U relaxation, 2 runs (20 atoms, spin-polarised): 16 s (45 k-points, 7 steps) and 48 s (48 k-points, 6 steps) on 16 vCPUs (AMD EPYC).", "r²SCAN+U single point with band energies, 2 runs (20 atoms, 180 k-points, spin-polarised): 35 s (bands at 22 k-points) and 40 s (bands at 78 k-points) on 16 vCPUs (AMD EPYC).", "Together these used 1.7 vCPU-hours."]}}